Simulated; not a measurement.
{"subject": "A step of wet etching: the Si–O bond of Si(OH)₂F–OSi(OH)₃, attacked in water by HF, with 3 further water molecules", "context": "The cluster is a free molecule that stands for one site of SiO₂, with no lattice to hold it. The etchant is met in dilute HF. Clusters and etchants are crossed systematically, so this needn't be a workable etch, and one step's rate isn't a film's etch rate.", "cluster_smiles": "O[Si](O)(O)[O:2][Si:1](O)(O)F", "etchant_smiles": "[FH:3]", "numbered_atoms": "1 is the centre, 2 leaves it, and 3 or an atom like it attacks. Protons on N, O, S and halogens are free to move, so the names are of the starting forms.", "total_charge": 0, "method": {"search": "A learned potential (OrbMol-v2), with a correction for the solvent that we fitted to DFT, searched at random for the complexes, intermediates and saddles, with protons passing directly or by way of the other molecules. It kept only paths on which the named etchant breaks the named bond, though a water may bind the centre too, and which leave the cluster's other bonds whole. So an attack by another of the molecules, on another bond or on a capping group may be faster. Most of that search ran on a quicker network that we taught to copy the potential, which then refined the lowest. All structures are closed shells, so no path by way of radicals, or of the solid's own electrons and holes, was searched.", "structures_and_vibrations": "B3LYP-D4 in PySCF, in a C-PCM continuum of water with SMD's radii (but at least 2 Å for metals), then converged the lowest candidates, followed each saddle downhill to both its ends by relaxations in short steps, and gave the vibrations, by differences of its forces. Its basis is def2-SVP on H to F, and def2-TZVP on heavier atoms without the main groups' f functions, with diffuse functions on N, chalcogens and halogens. Every structure, vibration and energy here is from DFT or beyond. ", "energies": "Final energies are single points by PySCF, in the def2-TZVPD basis with density fitting, in SMD's continuum of water at 25 °C, with SMD18's radii for Br and I and at least 2 Å for each metal. Elements past Kr have def2's scalar-relativistic core potentials, and there is no other relativity, no spin–orbit coupling and no counterpoise correction. The second continuum is C-PCM, with 1.2 times the van der Waals radii (1.32 Å for H, and at least 2.4 Å for metals) and no surface tensions. The values in a vacuum are on the same structures. There most ions with two or more negative charges don't bind their last electrons, which only the basis holds in. CCSD(T) is a composite estimate of its basis limit in a vacuum, with ωB97M-V's solvation energy added: Hartree–Fock in quadruple zeta, MP2's correlation extrapolated from triple and quadruple zeta (both by PySCF), and Psi4's DLPNO-CCSD(T) less its local MP2 in triple zeta, with its normal cut-offs, but for a tight one on pairs and looser ones on triples. The bases are jun-cc-pV(n+d)Z for H, B to F and Al to Cl, cc-pwCVnZ for the d block, and aug-cc-pwCVnZ less its highest diffuse shell for the heavier p block, with core potentials from Cu on. The d block's outer cores and the heavier p block's d shells are correlated, and other cores are frozen. On 14 small reactions of ours, the local approximation was 0.014 eV (0.6% of their mean size) from canonical CCSD(T) on average, and at most 0.04 eV (3%), and bound every complex a little too weakly.", "charges_and_bond_orders": "Charges, Wiberg's bond orders (both in intrinsic atomic orbitals) and frontier levels are ωB97M-V's in SMD. Atoms are numbered by their lines in that point's own structure, and angles are in degrees.", "free_energies": "A free energy adds to each method's energy the zero-point and thermal terms of a rigid rotor and harmonic oscillator, with Grimme's free-rotor entropy for soft modes, at 1 mol/L. Each state is the lowest arrangement that was found for it, with no symmetry number or entropy of conformers, so values are for one bond. Changes of conformer and of hydrogen bonds, the moves of protons away from an intermediate's centre or within the reactants' and products' complexes, and a metal's uptake of water are all taken to be fast.", "barriers_and_rates": "The barrier is the largest rise in free energy along the path, from the separate reactants, their complex, or any intermediate that is reached before that rise's top. B3LYP-D4, with estimated thermal terms, judges which minima off the path are so reached. But where such a minimum seemed deep enough to raise the barrier, and its way in lay within about 30 kJ/mol of that top, ωB97M-V at 25 °C settles it for all methods. Every method's barrier is along the path that is lowest by ωB97M-V, which needn't be its own lowest. Rates are Eyring's, with no tunnelling or recrossing. The continuum is that of pure water at 25 °C at every temperature, which is a rough stand-in for a hot or concentrated bath, and its own entropy is counted in the energy. Bringing molecules together costs a gas's entropy here, so a barrier from the separate reactants probably grows too fast with temperature, by roughly 15 kJ/mol in 100 K, and these rates give no reliable activation energy."}, "known_errors": "These calculations missed their check against measurements, in every method. On 31 measured rates of molecules in water, ωB97M-V's barriers are 13 kJ/mol (17%) off on average, which is over a hundredfold in rate. It orders 49 of 53 clearly different pairs of molecules' rates rightly, but its differences are about as far off as the measured ones are large. Against 19 etch rates of Si, Ge and their compounds, each taken as one site's barrier, it's 27 kJ/mol (30%) off, and orders only 16 of 21 clear pairs rightly, so it doesn't predict selectivities. Its 22 activation energies are 30 kJ/mol (51%) too low on average. No molecule tested an oxidation, fluoride's attack on Si, or any bond of Si or Ge but Si–O, and nothing tested HfO₂, ZrO₂, a low-k film or any III–V compound but AlN. For Si–O bonds, ωB97M-V's barriers are 13 kJ/mol (19%) too high on average for four methylsiloxanes with H₃O⁺ and OH⁻, but 30 (30%) too low against six etch rates of silica. In our own tests, three new searches in place of the one, with an earlier and less thorough way of following them up, moved 102 barriers by 4 kJ/mol (6%) on average, 13 of them by over 10, and by at most 26. Converging and vibrating the structures again in a triple-zeta basis on every atom moved 21 smaller cases' barriers by 1.2 kJ/mol (1.4%) on average, and by at most 4. The forces leave out the grid's response. Adding it, on a finer grid, moved 34 structures' free energies by 0.3 kJ/mol on average (0.4% of a typical barrier), and by at most 3.", "separate_reactants": {"about": "The zero of every level is the cluster alone at 1 mol/L, and the etchant together with its waters at 1 mol/L, each in the continuum.", "cluster": {"centre": "Si6", "centre's_charge": 2.04, "centre's_neighbours": [{"atoms": "Si6–O5", "group": "O(Si), which leaves", "length_ang": 1.609, "bond_order": 0.73, "charge": -1.03, "hydrogen_bonds_accepted": 0}, {"atoms": "Si6–O7", "group": "OH", "length_ang": 1.621, "bond_order": 0.78, "charge": -0.91, "hydrogen_bonds_accepted": 0, "angle_from_the_leaving_atom": 114}, {"atoms": "Si6–O8", "group": "OH", "length_ang": 1.618, "bond_order": 0.78, "charge": -0.91, "hydrogen_bonds_accepted": 0, "angle_from_the_leaving_atom": 109}, {"atoms": "Si6–F9", "group": "F", "length_ang": 1.608, "bond_order": 0.63, "charge": -0.58, "hydrogen_bonds_accepted": 0, "angle_from_the_leaving_atom": 106}], "highest_filled_eV": -11.588, "lowest_empty_eV": 0.46, "imaginary_modes_counted_as_real_per_cm": ["20i"]}, "etchant_with_its_waters": {"molecules": "HF + 3 H₂O", "highest_filled_eV": -11.694}}, "mechanism": "associative: the centre takes a new group, and the bond breaks afterwards", "lowest_path_found": [{"point": "the reactants' complex", "molecules": "Si₂H₅O₆F + F⁻ + H₃O⁺ + 2 H₂O", "free_energy_at_25_C_kJ_per_mol": {"ωB97M-V": 11.6, "PBE0-D3(BJ)": 1.5, "r²SCAN-D4": -0.9, "LC-ωPBE-D3(BJ)": 9.8, "CCSD(T)": 18.4, "ωB97M-V in C-PCM": 18.0}, "energy_without_thermal_terms_by_ωB97M-V_kJ_per_mol": -56.5, "centre": "Si6", "centre's_charge": 2.01, "centre's_neighbours": [{"atoms": "Si6–O5", "group": "O(Si), which leaves", "length_ang": 1.62, "bond_order": 0.71, "charge": -1.03, "hydrogen_bonds_accepted": 0}, {"atoms": "Si6–O7", "group": "OH", "length_ang": 1.619, "bond_order": 0.79, "charge": -0.94, "hydrogen_bonds_accepted": 0, "angle_from_the_leaving_atom": 112}, {"atoms": "Si6–O8", "group": "OH", "length_ang": 1.615, "bond_order": 0.8, "charge": -0.95, "hydrogen_bonds_accepted": 0, "angle_from_the_leaving_atom": 112}, {"atoms": "Si6–F9", "group": "F", "length_ang": 1.608, "bond_order": 0.62, "charge": -0.59, "hydrogen_bonds_accepted": 0, "angle_from_the_leaving_atom": 106}]}, {"point": "saddle 1", "what": "Between the two ends of its descents, Si6–F10 forms.", "unstable_mode_per_cm": "200i", "that_mode_mostly_changes": ["Si6–F10"], "free_energy_at_25_C_kJ_per_mol": {"ωB97M-V": 37.1, "PBE0-D3(BJ)": 35.2, "r²SCAN-D4": 28.6, "LC-ωPBE-D3(BJ)": 40.0, "CCSD(T)": 47.8, "ωB97M-V in C-PCM": 40.2}, "energy_without_thermal_terms_by_ωB97M-V_kJ_per_mol": -38.0, "centre": "Si6", "centre's_charge": 1.98, "centre's_neighbours": [{"atoms": "Si6–O5", "group": "O(Si), which leaves", "length_ang": 1.625, "bond_order": 0.7, "charge": -1.02, "hydrogen_bonds_accepted": 0}, {"atoms": "Si6–O7", "group": "OH", "length_ang": 1.633, "bond_order": 0.77, "charge": -0.91, "hydrogen_bonds_accepted": 0, "angle_from_the_leaving_atom": 116}, {"atoms": "Si6–O8", "group": "OH", "length_ang": 1.65, "bond_order": 0.72, "charge": -0.89, "hydrogen_bonds_accepted": 1, "angle_from_the_leaving_atom": 116}, {"atoms": "Si6–F9", "group": "F", "length_ang": 1.635, "bond_order": 0.57, "charge": -0.61, "hydrogen_bonds_accepted": 0, "angle_from_the_leaving_atom": 101}, {"atoms": "Si6–F10", "group": "F", "length_ang": 2.253, "bond_order": 0.19, "charge": -0.65, "hydrogen_bonds_accepted": 1, "angle_from_the_leaving_atom": 84}]}, {"point": "intermediate 1", "what": "an adduct", "molecules": "Si₂H₅O₆F₂⁻ + H₃O⁺ + 2 H₂O", "free_energy_at_25_C_kJ_per_mol": {"ωB97M-V": 16.1, "PBE0-D3(BJ)": 15.7, "r²SCAN-D4": 7.9, "LC-ωPBE-D3(BJ)": 18.3, "CCSD(T)": 25.3, "ωB97M-V in C-PCM": 25.2}, "energy_without_thermal_terms_by_ωB97M-V_kJ_per_mol": -61.1, "centre": "Si6", "centre's_charge": 1.95, "centre's_neighbours": [{"atoms": "Si6–O5", "group": "O(Si), which leaves", "length_ang": 1.667, "bond_order": 0.65, "charge": -1.02, "hydrogen_bonds_accepted": 0}, {"atoms": "Si6–O7", "group": "OH", "length_ang": 1.682, "bond_order": 0.67, "charge": -0.88, "hydrogen_bonds_accepted": 1, "angle_from_the_leaving_atom": 118}, {"atoms": "Si6–O8", "group": "OH", "length_ang": 1.664, "bond_order": 0.73, "charge": -0.92, "hydrogen_bonds_accepted": 0, "angle_from_the_leaving_atom": 119}, {"atoms": "Si6–F9", "group": "F", "length_ang": 1.733, "bond_order": 0.46, "charge": -0.62, "hydrogen_bonds_accepted": 1, "angle_from_the_leaving_atom": 90}, {"atoms": "Si6–F10", "group": "F", "length_ang": 1.732, "bond_order": 0.47, "charge": -0.64, "hydrogen_bonds_accepted": 1, "angle_from_the_leaving_atom": 92}]}, {"point": "saddle 2", "what": "Between the two ends of its descents, H22 moves from O12 to O5.", "unstable_mode_per_cm": "531i", "that_mode_mostly_changes": ["O5–H22", "O12–H22"], "free_energy_at_25_C_kJ_per_mol": {"ωB97M-V": 33.9, "PBE0-D3(BJ)": 36.2, "r²SCAN-D4": 25.3, "LC-ωPBE-D3(BJ)": 38.2, "CCSD(T)": 43.1, "ωB97M-V in C-PCM": 38.9}, "energy_without_thermal_terms_by_ωB97M-V_kJ_per_mol": -40.0, "centre": "Si6", "centre's_charge": 1.97, "centre's_neighbours": [{"atoms": "Si6–O5", "group": "O(Si), which leaves", "length_ang": 1.821, "bond_order": 0.45, "charge": -0.93, "hydrogen_bonds_accepted": 1}, {"atoms": "Si6–O7", "group": "OH", "length_ang": 1.658, "bond_order": 0.73, "charge": -0.92, "hydrogen_bonds_accepted": 0, "angle_from_the_leaving_atom": 88}, {"atoms": "Si6–O8", "group": "OH", "length_ang": 1.672, "bond_order": 0.69, "charge": -0.88, "hydrogen_bonds_accepted": 1, "angle_from_the_leaving_atom": 88}, {"atoms": "Si6–F9", "group": "F", "length_ang": 1.644, "bond_order": 0.57, "charge": -0.59, "hydrogen_bonds_accepted": 0, "angle_from_the_leaving_atom": 88}, {"atoms": "Si6–F10", "group": "F", "length_ang": 1.698, "bond_order": 0.53, "charge": -0.64, "hydrogen_bonds_accepted": 0, "angle_from_the_leaving_atom": 178}], "other_changing_bonds": [{"atoms": "O5–H22", "length_ang": 1.221, "bond_order": 0.39}, {"atoms": "O12–H22", "length_ang": 1.197, "bond_order": 0.43}]}, {"point": "intermediate 2", "what": "an adduct", "molecules": "Si₂H₆O₆F₂ + 3 H₂O", "free_energy_at_25_C_kJ_per_mol": {"ωB97M-V": 32.2, "PBE0-D3(BJ)": 33.9, "r²SCAN-D4": 26.4, "LC-ωPBE-D3(BJ)": 35.8, "CCSD(T)": 39.0, "ωB97M-V in C-PCM": 30.8}, "energy_without_thermal_terms_by_ωB97M-V_kJ_per_mol": -42.4, "centre": "Si6", "centre's_charge": 1.99, "centre's_neighbours": [{"atoms": "Si6–O5", "group": "OH(Si), which leaves", "length_ang": 1.878, "bond_order": 0.4, "charge": -0.88, "hydrogen_bonds_accepted": 0}, {"atoms": "Si6–O7", "group": "OH", "length_ang": 1.663, "bond_order": 0.7, "charge": -0.88, "hydrogen_bonds_accepted": 1, "angle_from_the_leaving_atom": 87}, {"atoms": "Si6–O8", "group": "OH", "length_ang": 1.655, "bond_order": 0.71, "charge": -0.9, "hydrogen_bonds_accepted": 0, "angle_from_the_leaving_atom": 86}, {"atoms": "Si6–F9", "group": "F", "length_ang": 1.628, "bond_order": 0.6, "charge": -0.6, "hydrogen_bonds_accepted": 0, "angle_from_the_leaving_atom": 87}, {"atoms": "Si6–F10", "group": "F", "length_ang": 1.683, "bond_order": 0.54, "charge": -0.63, "hydrogen_bonds_accepted": 0, "angle_from_the_leaving_atom": 179}]}, {"point": "saddle 3", "what": "Between the two ends of its descents, Si6–O5 breaks.", "unstable_mode_per_cm": "92i", "that_mode_mostly_changes": ["O5–Si6"], "free_energy_at_25_C_kJ_per_mol": {"ωB97M-V": 34.5, "PBE0-D3(BJ)": 42.0, "r²SCAN-D4": 33.8, "LC-ωPBE-D3(BJ)": 44.8, "CCSD(T)": 40.6, "ωB97M-V in C-PCM": 33.2}, "energy_without_thermal_terms_by_ωB97M-V_kJ_per_mol": -39.7, "centre": "Si6", "centre's_charge": 2.01, "centre's_neighbours": [{"atoms": "Si6–O5", "group": "OH(Si), which leaves", "length_ang": 2.277, "bond_order": 0.2, "charge": -0.89, "hydrogen_bonds_accepted": 0}, {"atoms": "Si6–O7", "group": "OH", "length_ang": 1.616, "bond_order": 0.8, "charge": -0.92, "hydrogen_bonds_accepted": 0, "angle_from_the_leaving_atom": 86}, {"atoms": "Si6–O8", "group": "OH", "length_ang": 1.64, "bond_order": 0.73, "charge": -0.9, "hydrogen_bonds_accepted": 0, "angle_from_the_leaving_atom": 78}, {"atoms": "Si6–F9", "group": "F", "length_ang": 1.61, "bond_order": 0.62, "charge": -0.58, "hydrogen_bonds_accepted": 0, "angle_from_the_leaving_atom": 80}, {"atoms": "Si6–F10", "group": "F", "length_ang": 1.636, "bond_order": 0.58, "charge": -0.61, "hydrogen_bonds_accepted": 0, "angle_from_the_leaving_atom": 175}]}, {"point": "the products' complex", "molecules": "SiH₄O₄ + SiH₂O₂F₂ + 3 H₂O", "free_energy_at_25_C_kJ_per_mol": {"ωB97M-V": 14.7, "PBE0-D3(BJ)": 11.7, "r²SCAN-D4": 7.3, "LC-ωPBE-D3(BJ)": 21.7, "CCSD(T)": 15.9, "ωB97M-V in C-PCM": 16.8}, "energy_without_thermal_terms_by_ωB97M-V_kJ_per_mol": -59.0, "centre": "Si6", "centre's_charge": 2.06, "centre's_neighbours": [{"atoms": "Si6–O5", "group": "OH(Si), which leaves", "length_ang": 3.611, "bond_order": 0, "charge": -0.91, "hydrogen_bonds_accepted": 1}, {"atoms": "Si6–O7", "group": "OH", "length_ang": 1.607, "bond_order": 0.81, "charge": -0.93, "hydrogen_bonds_accepted": 0}, {"atoms": "Si6–O8", "group": "OH", "length_ang": 1.606, "bond_order": 0.81, "charge": -0.92, "hydrogen_bonds_accepted": 1}, {"atoms": "Si6–F9", "group": "F", "length_ang": 1.599, "bond_order": 0.64, "charge": -0.58, "hydrogen_bonds_accepted": 0}, {"atoms": "Si6–F10", "group": "F", "length_ang": 1.603, "bond_order": 0.63, "charge": -0.58, "hydrogen_bonds_accepted": 0}]}], "barrier": {"at_25_C_kJ_per_mol": {"ωB97M-V": 37.1, "PBE0-D3(BJ)": 42.0, "r²SCAN-D4": 34.7, "LC-ωPBE-D3(BJ)": 44.8, "CCSD(T)": 47.8, "ωB97M-V in C-PCM": 40.2}, "range_over_the_methods_kJ_per_mol": 13.1, "that_range_as_percent_of_ωB97M-V's_barrier": 35, "by_ωB97M-V_it_runs": "from the separate reactants to saddle 1", "its_parts_by_ωB97M-V_kJ_per_mol": {"energy_in_a_vacuum": -43.4, "the_continuum": 5.4, "zero_point_energy": 15.1, "thermal_enthalpy": -5.8, "minus_T_times_entropy": 65.8}, "the_same_rise_by_the_structures'_B3LYP-D4_kJ_per_mol": 29.0}, "rates": [{"celsius": 25, "barrier_by_ωB97M-V_kJ_per_mol": 37.1, "log10_of_the_rate_per_second_with_1_mol_per_L_of_etchant": {"ωB97M-V": 6.3, "PBE0-D3(BJ)": 5.4, "r²SCAN-D4": 6.7, "LC-ωPBE-D3(BJ)": 4.9, "CCSD(T)": 4.4, "ωB97M-V in C-PCM": 5.8}, "log10_of_the_dilute_rate_constant_from_the_separate_reactants_by_ωB97M-V_L_per_mol_s": 6.3}, {"celsius": 80, "barrier_by_ωB97M-V_kJ_per_mol": 49.3, "log10_of_the_rate_per_second_with_1_mol_per_L_of_etchant": {"ωB97M-V": 5.6, "PBE0-D3(BJ)": 5.0, "r²SCAN-D4": 6.2, "LC-ωPBE-D3(BJ)": 4.5, "CCSD(T)": 4.0, "ωB97M-V in C-PCM": 5.1}}], "net_reaction": {"about": "That bond's reaction with the neutral reagent, between separate molecules in the continuum with no explicit water, each at 1 mol/L but for water, which is pure. Against eight measured equilibria, ωB97M-V's net reactions are 28 kJ/mol (109%) too favourable for the four in which HF replaces a borate's OH, and 6 (47%) off on average for the rest. Against the NBS tables (Wagman et al., J. Phys. Chem. Ref. Data 11, Suppl. 2, 1982), ωB97M-V in SMD hydrates a lone HF 14 kJ/mol (43%) too weakly, and a water 4 kJ/mol (16%) too strongly, which by itself makes the side with HF too high.", "smiles": "F + O[Si](O)(O)O[Si](O)(O)F >> O[Si](O)(F)F + O[Si](O)(O)O", "free_energy_at_25_C_kJ_per_mol": {"ωB97M-V": -26.9, "PBE0-D3(BJ)": -25.4, "r²SCAN-D4": -29.9, "LC-ωPBE-D3(BJ)": -23.7, "CCSD(T)": -26.3, "ωB97M-V in C-PCM": -23.3}, "energy_without_thermal_terms_by_ωB97M-V_kJ_per_mol": -18.4}, "other_saddles_or_held_points": {"about": "These are the structures' own B3LYP-D4 energies, with no thermal terms, above the reactants' complex. None is on the paths above.", "list": [{"between": ["the products' complex", "intermediate 1"], "is_a_saddle": true, "energy_kJ_per_mol": 58.8, "changing_bonds_ang": ["O–Si 1.93", "O–H 1.22", "O–H 1.20"]}]}, "starts_in_the_search": 10375, "series": ["Si–OSi(OH)₃, with OH or F on the centre, in which what changes is the number of F groups on the centre", "M(OH)₂F–OM(OH)₃, in which what changes is the element M", "Si(OH)₂F–OSi(OH)₃ with each etchant"], "structures_ang": {"the separate cluster": ["O -1.373 -2.008 1.056", "Si -1.193 -0.834 -0.059", "O -0.459 -1.336 -1.431", "O -2.723 -0.322 -0.278", "O -0.245 0.373 0.488", "Si 1.176 1.127 0.499", "O 1.483 1.993 -0.837", "O 2.341 0.025 0.709", "F 1.125 2.130 1.755", "H -0.593 -2.498 1.358", "H -0.848 -2.066 -1.935", "H -2.898 0.391 -0.910", "H 0.929 2.752 -1.075", "H 3.277 0.275 0.660"], "the reactants' complex": ["O -1.031 -1.170 -2.019", "Si 0.584 -1.092 -1.969", "O 1.256 -1.961 -3.174", "O 1.020 0.471 -2.234", "O 1.153 -1.601 -0.531", "Si 1.105 -1.686 1.086", "O 1.811 -0.400 1.769", "O -0.380 -1.999 1.639", "F 2.027 -2.941 1.486", "F -2.196 -0.828 0.257", "O -1.688 1.490 0.773", "O -0.517 2.521 -1.253", "O 0.135 1.521 2.703", "H -1.544 -1.044 -1.170", "H 1.175 -2.927 -3.165", "H 1.960 0.706 -2.280", "H -1.153 -1.593 1.148", "H 0.039 1.818 -1.667", "H 1.237 0.318 2.136", "H -1.234 1.903 -0.054", "H -1.021 1.507 1.523", "H -1.923 0.486 0.556", "H -1.141 2.800 -1.941", "H -0.222 1.306 3.582", "H 0.546 2.396 2.800"], "saddle 1": ["O -0.143 -0.055 2.435", "Si 1.206 0.359 1.582", "O 1.161 1.869 0.986", "O 2.462 0.237 2.614", "O 1.239 -0.754 0.409", "Si 1.364 -1.213 -1.145", "O 1.830 -2.756 -1.411", "O 0.387 -0.425 -2.216", "F 2.759 -0.476 -1.573", "F -0.586 -2.268 -0.741", "O -2.784 1.014 -0.454", "O -0.371 2.062 -1.238", "O -1.992 -1.090 0.796", "H -0.417 0.475 3.200", "H 0.607 2.039 0.180", "H 3.327 0.585 2.348", "H 1.133 -3.407 -1.238", "H -0.506 -0.804 -2.257", "H -2.339 -0.257 0.307", "H -1.965 1.490 -0.737", "H -3.256 1.631 0.128", "H -0.051 1.296 -1.767", "H -0.310 2.838 -1.817", "H -1.369 -1.641 0.101", "H -1.385 -0.747 1.509"], "intermediate 1": ["O 1.839 -2.210 1.508", "Si 0.332 -1.592 1.349", "O -0.759 -2.705 1.834", "O 0.080 -0.281 2.321", "O 0.078 -1.053 -0.147", "Si 0.856 -0.539 -1.528", "O 1.509 1.011 -1.546", "O 0.937 -1.561 -2.839", "F -0.630 0.144 -2.104", "F 2.372 -1.175 -0.982", "O -1.257 1.770 1.337", "O 0.416 3.012 -0.100", "O -2.697 0.690 -0.468", "H 2.425 -1.971 0.765", "H -0.666 -3.619 1.526", "H 0.080 -0.382 3.286", "H 2.448 1.031 -1.305", "H 0.191 -1.474 -3.450", "H -0.573 2.312 0.766", "H -0.746 1.022 1.772", "H -1.895 1.325 0.656", "H 0.803 2.315 -0.695", "H -0.018 3.651 -0.687", "H -3.129 -0.127 -0.172", "H -1.994 0.404 -1.096"], "saddle 2": ["O -1.090 -1.922 -1.384", "Si -1.182 -1.368 0.148", "O -1.498 -2.692 1.040", "O -2.355 -0.255 0.361", "O 0.289 -0.679 0.502", "Si 0.852 0.187 2.001", "O 2.271 -0.663 1.891", "O 0.618 1.632 1.194", "F -0.422 -0.487 2.791", "F 1.318 0.980 3.429", "O -0.225 0.337 -2.825", "O 1.817 -0.375 -1.345", "O -1.182 1.932 -0.827", "H -0.888 -1.256 -2.076", "H -1.539 -2.593 2.003", "H -2.155 0.626 -0.036", "H 2.920 -0.439 2.574", "H 0.840 2.420 1.712", "H -0.600 1.063 -2.267", "H 1.196 -0.088 -2.081", "H -1.538 2.831 -0.894", "H 1.087 -0.568 -0.416", "H 2.221 -1.215 -1.622", "H -0.484 1.960 -0.125", "H -0.269 0.631 -3.747"], "intermediate 2": ["O -0.803 -2.180 -1.457", "Si -0.909 -1.564 0.048", "O -1.003 -2.787 1.117", "O -2.203 -0.595 0.122", "O 0.478 -0.663 0.330", "Si 1.082 0.205 1.881", "O 0.736 1.638 1.109", "O -0.056 -0.684 2.690", "F 2.539 -0.454 1.571", "F 1.660 0.959 3.271", "O -0.130 1.294 -2.957", "O 1.795 -0.020 -1.661", "O -1.396 1.870 -0.580", "H -0.134 -2.852 -1.657", "H -0.811 -2.501 2.029", "H -2.062 0.351 -0.149", "H 0.958 2.432 1.619", "H -0.111 -0.523 3.644", "H -0.667 1.545 -2.167", "H 1.126 0.449 -2.241", "H -1.926 2.669 -0.438", "H 1.066 -0.420 -0.537", "H 2.102 -0.788 -2.168", "H -0.633 1.924 0.047", "H -0.696 0.694 -3.467"], "saddle 3": ["O -1.970 -0.611 0.619", "Si -0.754 -1.523 -0.023", "O -1.073 -1.740 -1.599", "O -0.688 -3.018 0.625", "O 0.658 -0.702 0.176", "Si 1.302 0.281 2.126", "O 0.852 1.671 1.436", "O 0.199 -0.817 2.643", "F 2.711 -0.319 1.627", "F 1.837 0.866 3.558", "O -0.566 0.639 -2.859", "O 1.961 0.065 -1.955", "O -1.130 1.877 -0.464", "H -1.914 -0.446 1.575", "H -0.973 -0.950 -2.185", "H -0.437 -3.082 1.559", "H 0.214 1.704 0.683", "H 0.026 -0.844 3.597", "H -0.955 0.971 -3.682", "H 2.484 0.862 -1.778", "H -1.716 1.195 -0.073", "H 1.205 -0.425 -0.626", "H 1.177 0.375 -2.465", "H -1.606 2.717 -0.372", "H -0.847 1.256 -2.143"], "the products' complex": ["O -1.699 -0.640 -1.908", "Si -1.125 0.822 -1.401", "O 0.490 0.914 -1.606", "O -1.801 2.090 -2.171", "O -1.591 0.963 0.157", "Si 1.486 1.795 1.852", "O 0.060 2.499 1.622", "O 1.496 0.189 1.855", "F 2.022 2.298 3.272", "F 2.559 2.359 0.802", "O -1.180 -1.064 1.798", "O -0.542 -2.696 -0.354", "O 1.723 -1.188 -0.363", "H -1.569 -0.887 -2.837", "H 1.034 0.159 -1.273", "H -1.415 2.405 -3.002", "H -1.055 -2.167 -1.003", "H -0.694 -3.627 -0.574", "H -0.626 2.016 1.089", "H -0.988 -1.795 1.168", "H -1.532 0.163 0.766", "H 1.649 -0.351 1.021", "H -0.298 -0.759 2.083", "H 2.563 -1.600 -0.617", "H 1.034 -1.899 -0.378"]}, "run_times": ["search by a learned potential (OrbMol-v2) plus a model of solvation (25 atoms): 707 s on 32 vCPUs (AMD EPYC).", "convergence of saddles, with the descents to their ends, by B3LYP-D4 in C-PCM water, in PySCF, 4 runs (25 atoms): 579 to 689 s each on 8 vCPUs (AMD EPYC).", "relaxation of the lowest candidates by B3LYP-D4 in C-PCM water, in PySCF, 7 runs (14 to 25 atoms): 44 to 462 s each on 8 vCPUs (AMD EPYC, Intel Xeon).", "vibrations by B3LYP-D4 in C-PCM water, in PySCF, 8 runs (14 to 25 atoms): 184 to 1,217 s each on 16 vCPUs (AMD EPYC).", "def2-TZVPD single points in PySCF, in four functionals in SMD water, and in ωB97M-V also in C-PCM and a vacuum, 15 runs (2 to 25 atoms): 11 to 1,247 s each on 4 vCPUs (AMD EPYC, Intel Xeon).", "search by a learned potential (OrbMol-v2) plus a model of solvation, 3 runs (11 to 14 atoms): 110 to 238 s each on 16 vCPUs (AMD EPYC, Intel Xeon).", "relaxation of the lowest candidates by B3LYP-D4 in C-PCM water, in PySCF, 8 runs (2 to 11 atoms): 12 to 117 s each on 4 vCPUs (AMD EPYC, Intel Xeon).", "vibrations by B3LYP-D4 in C-PCM water, in PySCF, 5 runs (2 to 11 atoms): 7 to 113 s each on 4 vCPUs (AMD EPYC, Intel Xeon).", "search by a learned potential (OrbMol-v2) plus a model of solvation, 3 runs (2 to 9 atoms): 11 to 208 s each on 4 vCPUs (AMD EPYC)."]}